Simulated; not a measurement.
{"formula": "Er4Po3S4", "space_group": "C2/m", "property": "Bader charges", "method": {"name": "r²SCAN+rVV10, with Bader's analysis of the density", "program": "our DFT code", "known_error": "In our tests on ten compounds of lanthanides with 4f in the core, our DFT code's charge on the lanthanide was 0.03 to 0.08 e higher than VASP's, and no other element's differed by more."}, "notes": ["Sites are numbered by element in the order of the structure's list, and are given only where an element's atoms differ by 0.05 e or more.", "A Bader charge is not an oxidation state: in a salt it's usually smaller, and in an alloy it also counts how the atoms share the space.", "Our own script averages the atoms' charges, and gives any maximum of the density on a bond between two like atoms of a non-metal or metalloid to those atoms.", "The values leave out spin–orbit coupling.", "The remaining notes are on the crystal's structure and ground state.", "Nearly all the compounds of Po from which the hull is built are copies of like elements' compounds, so a missing competing phase is likelier than usual.", "Er is calculated as trivalent, with its 4f electrons held in the core, so their moment and levels are left out. Its PAW file is pslibrary's, regenerated with an added f projector that was set by agreement with VASP.", "Without spin–orbit coupling, the gap in r²SCAN+rVV10 of a compound of Pb, Bi or Po can be far wider than the real one, as it is in PbTe and Bi₂Te₃.", "With spin–orbit coupling a gap in r²SCAN+rVV10 is usually too narrow, so it needn't be nearer the real one than the gap without.", "The ground state's values with spin–orbit coupling are our DFT code's without it, plus the changes that VASP finds in r²SCAN, since our DFT code can't add it with our PAW files that hold 4f electrons in the core."], "caution": "The crystal's structure or ground state is in some doubt; see the notes after the results.", "structure": {"cell": {"a": 6.659, "b": 13.898, "c": 6.643, "beta": 102.54}, "sites": [["Er", "8j", 0.2357, 0.3372, 0.7423], ["Po", "2a", 0, 0, 0], ["Po", "4i", 0.3571, 0, 0.6466], ["S", "4g", 0, 0.2796, 0], ["S", "4h", 0, 0.2121, 0.5]], "relaxed_in": "r²SCAN+rVV10", "starting_structure": "a guess, made by putting other elements into another crystal's structure, with its cell estimated from like compounds, by learned potentials and a fit to DFT's volumes"}, "values": {"mean_charges_e": {"Er": 1.89, "Po": -0.77, "S": -1.32}, "charges_of_unlike_sites_e": {"Po1": -1.09, "Po2": -0.61}, "mean_basin_volumes_Å3": {"Er": 15.7, "Po": 42.4, "S": 27.5}}, "ground_state": {"method": "r²SCAN+rVV10", "program": "our DFT code", "energy_above_hull_meV_per_atom": 0, "magnetic_order_without_4f_moments": "none"}, "notes_on_the_results": {"notes": ["The remaining notes are on the crystal's structure and ground state.", "The ground state's band edges weren't searched for again with spin–orbit coupling, so its gap with that may be too wide."]}, "run_times": {"this_property": ["Our DFT code, r²SCAN+rVV10 single point with Bader charges (11 atoms, 135 k-points): 20 s on 16 vCPUs (Intel Xeon)."]}}